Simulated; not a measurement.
{"series": "Crystals of Ta with 5 ligands bound by 1 N", "what_changes": "the ligands, or the crystal's form", "about": "These values are gathered from the members' own records, and the series may have further members that aren't given here. A pair of members is compared in the methods that have both. The methods disagree on it if two put it in opposite orders, each by more than any stated margin, and it's otherwise too close to tell if one is within that margin. Signs are counted likewise. A percentage is null where the mean size is within the margin. Agreement between methods doesn't show that they're right.", "quantities": [{"quantity": "the static energy of sublimation, in kJ/mol", "methods_and_checks": ["Plane-wave PAW DFT in VASP 6.6.1, at 520 eV, without spin–orbit coupling. rev-vdW-DF2 relaxed the crystal, with its cell and in its starting symmetry unless a mode at Γ proved clearly unstable, and the free molecule. r²SCAN-D4, r²SCAN+rVV10 and, in all but the dearest crystals, PBE0-D4 are single points on those structures. The compound is taken to stay this crystal and to evaporate whole: melting, other crystal forms, the loss of a ligand and decomposition weren't calculated, so a value doesn't show that it can be sublimed. In a check against measurements, rev-vdW-DF2 met our marks for enthalpies and temperatures, but missed our mark for changes between like compounds. They're mostly halides, carbonyls, cyclopentadienyls and β-diketonates, with no amide or alkoxide. Some vibrations, single points and gases' shapes were redone after its first scores. On 69 measured crystals the enthalpy's mean error was 13% in rev-vdW-DF2, 13% in r²SCAN-D4, 19% in r²SCAN+rVV10 and 11% in PBE0-D4, with biases of +8%, +3%, +17% and +3%. Part of that is the measurements', as two of one compound differ by 13% on average, in the 39 that have several. In rev-vdW-DF2 the change between 92 like pairs was off by 14 kJ/mol (81% of its mean size), with the right sign in 40 of the 53 changes of 10 kJ/mol or more. On 29, the kelvins at which a measured pressure is reached were off by 8%, 12%, 8% and 12%, in that order of methods, and the pressures by a mean 1.0, 1.6, 1.0 and 1.7 powers of ten. For the 16 metal-organics, hypothetical packings included, log10 of the calculated pressure over the measured one averaged +1.2, +1.9, +0.1 and +2.4, and 9 M(acac)3's entropies of sublimation were 12 to 20% too high, which r²SCAN+rVV10's high enthalpies offset. Hypothetical packings were off by 24% in 25 enthalpies and 15% in 6 temperatures, in rev-vdW-DF2. The worst temperature, ZrBr4's, was off by -44%."], "members": [{"member": "Ta(NEt2)5 (NEt2 is CC[N-]CC) in P1, hypothetical, packed as its analogue in COD 4315433", "rev-vdW-DF2": 139.9, "r²SCAN-D4": 120.1, "r²SCAN+rVV10": 145.1, "PBE0-D4": 108.3}, {"member": "Ta(C5H10N)5 (C5H10N is C1CC[N-]CC1) in P2_1/c, COD 8100317", "rev-vdW-DF2": 152.7, "r²SCAN-D4": 128.0, "r²SCAN+rVV10": 155.0, "PBE0-D4": 120.3}], "agreement": {"margin": 2.0, "all methods": {"on_each_member's_sign": {"agree": 2, "disagree": 0}, "on_each_pair's_order": {"agree": 1, "disagree": 0}}, "r²SCAN-D4 against rev-vdW-DF2": {"on_each_member's_sign": {"agree": 2, "disagree": 0}, "on_each_pair's_order": {"agree": 1, "disagree": 0}, "mean_difference": -22.2, "mean_absolute_difference_as_percent_of_the_mean_size": 15.2, "mean_absolute_difference_in_changes_between_members_as_percent_of_their_mean_size": 38.3}, "r²SCAN+rVV10 against rev-vdW-DF2": {"on_each_member's_sign": {"agree": 2, "disagree": 0}, "on_each_pair's_order": {"agree": 1, "disagree": 0}, "mean_difference": 3.75, "mean_absolute_difference_as_percent_of_the_mean_size": 2.6, "mean_absolute_difference_in_changes_between_members_as_percent_of_their_mean_size": 22.7}, "PBE0-D4 against rev-vdW-DF2": {"on_each_member's_sign": {"agree": 2, "disagree": 0}, "on_each_pair's_order": {"agree": 1, "disagree": 0}, "mean_difference": -32.0, "mean_absolute_difference_as_percent_of_the_mean_size": 21.9, "mean_absolute_difference_in_changes_between_members_as_percent_of_their_mean_size": 6.2}}}]}